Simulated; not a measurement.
{"material": "amorphous ZnSnO₃", "defect": "Mn in place of Sn", "method": "These results are calculated by density functional theory, in the hybrid HSE06 unless a key names another functional. The film is modelled by 6 periodic cells, with no surface, which were chosen from 8 for a low energy and a wide gap. First the learned potential PET-MAD-S 1.6 quenched them from the melt at about 60 K/ps, with springs to keep hot anions from pairing. r²SCAN then aged each by keeping whichever of over 100 local disturbances lowered it, and r²SCAN+rVV10 relaxed it to zero stress. Plain r²SCAN then relaxed its atoms once more. Each site is a random Sn atom of a cell. The film only relaxes about the defect, and isn't melted or annealed with it, so an impurity that was there during growth may be bonded otherwise. Our plane-wave PAW DFT code relaxed each charge at fixed volume and spin, first in r²SCAN (500 eV) from distorted starts and from the neighbouring charges' structures, and then in HSE06 (450 eV) from the best of those, and at some sites also from the bond that two holes make in the cell with nothing added, at the k-point (¼, ¼, ¼), with Γ too for the band edges. Spin–orbit coupling and zero-point motion are left out. Charged cells have Kumagai and Oba's correction, and vertical levels that of Gake et al., both in our own code, with the film's dielectric constants from perturbation theory in r²SCAN, at Γ in one to three of its cells. A carrier that is trapped away from the defect gets a point charge of its own, even in a neutral cell. Where such a neutral has one pair and no spin, the defect's point charge is shifted by the dipole of the ions' moves. With a distant carrier the correction is rough, and can be off by more than the error stated below.", "known_error": "In our tests, mostly on vacancies, H and main-group guests in oxides and nitrides, a site's thermodynamic level in HSE06 moved by 0.05 eV in VASP at the same structures (root mean square), by 0.2 in a cell four times as large, and by 0.2 with 60% more starts, which moved a mean of six sites by 0.1. Most hardly moved, and a few by 1 eV or more. Those starts moved HSE06's vertical levels by 0.4 eV, and formation energies in both HSE06 and r²SCAN by 0.2, apart from two sites in Si₃N₄. Where we compared them, HSE06's gaps of such cells lay from about 1.5 eV under measured ones (SiO₂ and AlN) to about 1 over (Nb₂O₅), so whether a level near an edge is in a real film's gap isn't settled.", "check_against_measurements": "In HSE06, eleven vertical levels in amorphous oxides were 0.9 eV from measured absorption, photoemission and detrapping energies (root mean square), which misses our bar of 0.6, though an absorption also has the attraction that these leave out. The error in a change was 1.2 eV, against 2.1 for predicting none. HSE06's thermodynamic levels in two silicate glasses failed against redox potentials in melts: under 80% of pairs were in order, and changes were worse than predicting none. A melt compensates each charge and these cells don't, and the errors follow the defect's charge, by about 1 eV for each unit.", "definitions": "A level is the Fermi level at which two relaxed charges are equal in energy, whatever barrier lies between them. A vertical level keeps the atoms of its first charge, and has no attraction between electron and hole. Each method's edges are its own highest filled and lowest empty levels of the same cell with nothing added. They can be tail states, and they and the film's own traps can lie on the miscoordinated atoms that a fast quench leaves. U is the level at which a charge gains an electron less that at which it loses one. It is given only at sites where every carrier is on or beside the defect, and the spin on the Mn changes in both steps with no bond between anions made or broken, so its mean needn't be the difference of the mean levels. A carrier counts as spread if under about half of it lies in a sphere of 15 atoms' volume. So small a cell can't hold a shallow, hydrogen-like state. A state with no unpaired electron is spin-restricted. Each method has its own state of each charge, which is the lowest that it found before any correction, except that one with a spread carrier has to be 0.7 eV lower to count, and one with a carrier trapped elsewhere 0.5 eV. Charges that weren't tried can be lower, as the film itself can trap further carriers. A bond is any contact within 0.45 Å of the covalent radii's sum that no third atom bridges at over 80°. But two cations, or two anions, that have two N or O neighbours in common count as bonded only if they share a filled orbital near the gap. Formation energies have the Fermi level at the method's own valence edge, and exchange atoms with δ-Mn and grey Sn. They leave out what the glass itself gained, where undoing the defect shows a gain. If the Mn held all the change, its formal valence would be the charge plus 4.", "charges_tried": ["+1", "0", "−1", "−2"], "sites": 6, "levels": [{"charges": "+1/0", "above_valence_edge_in_hse06_ev": null, "below_conduction_edge_in_hse06_ev": null, "above_valence_edge_by_site_in_hse06_ev": [1.07, 1.55, null, 0.34, 0.9, 0.59], "above_valence_edge_where_all_carriers_are_on_or_beside_the_defect_in_hse06_ev": {"mean": 0.61, "standard_deviation": 0.28, "sites": 3}, "above_valence_edge_in_r2scan_ev": null, "notes_on_hse06": ["At 2 of the 6 sites a carrier lies mainly on the film's atoms beyond the defect's first neighbours at charge +1, in a trap that the film has anyway or that the defect made.", "At 1 of the 6 sites there is no value, as at charge +1 two holes may do better in the bond that they make in the cell with nothing added, which the search didn't settle."]}, {"charges": "0/−1", "above_valence_edge_in_hse06_ev": {"mean": 1.43, "standard_deviation": 0.27, "sites": 6}, "below_conduction_edge_in_hse06_ev": {"mean": 1.07, "standard_deviation": 0.31, "sites": 6}, "above_valence_edge_by_site_in_hse06_ev": [1.34, 1.23, 1.76, 1.77, 1.37, 1.13], "above_valence_edge_in_r2scan_ev": {"mean": 1.12, "standard_deviation": 0.27, "sites": 6}}, {"charges": "−1/−2", "above_valence_edge_in_hse06_ev": {"mean": 3.17, "standard_deviation": 0.19, "sites": 6}, "below_conduction_edge_in_hse06_ev": {"mean": -0.67, "standard_deviation": 0.22, "sites": 6}, "above_valence_edge_by_site_in_hse06_ev": [3.02, 2.91, 3.32, 3.33, 3.36, 3.08], "above_valence_edge_in_r2scan_ev": {"mean": 2.46, "standard_deviation": 0.12, "sites": 4}, "notes_on_hse06": ["At all 6 sites it lies above the conduction edge, so charge −2 is at best metastable."]}, {"charges": "+1/−1", "above_valence_edge_in_hse06_ev": null, "below_conduction_edge_in_hse06_ev": null, "above_valence_edge_by_site_in_hse06_ev": [1.21, 1.39, null, 1.05, 1.13, 0.86], "above_valence_edge_where_all_carriers_are_on_or_beside_the_defect_in_hse06_ev": {"mean": 1.02, "standard_deviation": 0.14, "sites": 3}, "above_valence_edge_in_r2scan_ev": null, "notes_on_hse06": ["At 2 of the 6 sites a carrier lies mainly on the film's atoms beyond the defect's first neighbours at charge +1, in a trap that the film has anyway or that the defect made.", "At 1 of the 6 sites there is no value, as at charge +1 two holes may do better in the bond that they make in the cell with nothing added, which the search didn't settle."]}], "vertical_levels": [{"from_charge": "+1", "to_charge": "0", "above_valence_edge_in_hse06_ev": {"mean": 2.14, "standard_deviation": 0.66, "sites": 3}, "below_conduction_edge_in_hse06_ev": {"mean": 0.4, "standard_deviation": 0.69, "sites": 3}, "above_valence_edge_by_site_in_hse06_ev": [null, null, null, 1.45, 2.76, 2.2], "notes_on_hse06": ["At 3 of the 6 sites there is no value, as a carrier lay away from the defect, the orbital nearest the gap wasn't the defect's, the changed state wasn't found on it, a calculation failed, or a relaxed state is in doubt. Any mean leaves such sites out.", "At 1 of the 6 sites it lies within the conduction band."]}, {"from_charge": "0", "to_charge": "+1", "above_valence_edge_in_hse06_ev": {"mean": -0.28, "sites": 1}, "below_conduction_edge_in_hse06_ev": {"mean": 2.72, "sites": 1}, "above_valence_edge_by_site_in_hse06_ev": [null, null, null, null, -0.28, null], "notes_on_hse06": ["At 5 of the 6 sites there is no value, as a carrier lay away from the defect, the orbital nearest the gap wasn't the defect's, the changed state wasn't found on it, a calculation failed, or a relaxed state is in doubt. Any mean leaves such sites out.", "At 1 of the 6 sites it lies within the valence band."]}, {"from_charge": "0", "to_charge": "−1", "above_valence_edge_in_hse06_ev": {"mean": 2.84, "standard_deviation": 0.28, "sites": 6}, "below_conduction_edge_in_hse06_ev": {"mean": -0.33, "standard_deviation": 0.31, "sites": 6}, "above_valence_edge_by_site_in_hse06_ev": [2.89, 2.58, 3.31, 2.95, 2.66, 2.63], "notes_on_hse06": ["At 5 of the 6 sites it lies within the conduction band."]}, {"from_charge": "−1", "to_charge": "0", "above_valence_edge_in_hse06_ev": {"mean": 0.25, "standard_deviation": 0.28, "sites": 6}, "below_conduction_edge_in_hse06_ev": {"mean": 2.25, "standard_deviation": 0.31, "sites": 6}, "above_valence_edge_by_site_in_hse06_ev": [0.05, 0.13, 0.47, 0.68, 0.24, -0.06], "notes_on_hse06": ["At 1 of the 6 sites it lies within the valence band."]}, {"from_charge": "−2", "to_charge": "−1", "above_valence_edge_in_hse06_ev": {"mean": 1.61, "standard_deviation": 0.15, "sites": 6}, "below_conduction_edge_in_hse06_ev": {"mean": 0.9, "standard_deviation": 0.18, "sites": 6}, "above_valence_edge_by_site_in_hse06_ev": [1.41, 1.52, 1.73, 1.62, 1.82, 1.54]}], "u_by_charge_in_hse06_ev": {"0": {"mean": 0.81, "standard_deviation": 0.54, "sites": 3}, "−1": {"mean": 1.74, "standard_deviation": 0.19, "sites": 6}}, "states_in_hse06": [{"charge": "+1", "sites_by_where_its_carriers_lie": null, "sites_where_it_is_the_lowest_of_the_charges_tried_somewhere_in_the_gap": 5, "sites_where_the_lowest_charge_is_unknown_as_one_has_no_energy": 1, "sites_by_unpaired_electrons": null, "sites_by_element_with_most_spin": null, "sites_with_a_new_bond_between_anions": null, "the_guests_spin_and_bonds_are_of": null, "spin_on_the_added_Mn_where_the_state_has_unpaired_electrons": null, "bonds_of_the_added_Mn": null, "formation_energy_in_r2scan_ev": null}, {"charge": "0", "sites_by_where_its_carriers_lie": {"on or beside the defect": 6}, "sites_where_it_is_the_lowest_of_the_charges_tried_somewhere_in_the_gap": 4, "sites_where_the_lowest_charge_is_unknown_as_one_has_no_energy": 1, "sites_by_unpaired_electrons": {"3": 6}, "sites_by_element_with_most_spin": {"Mn": 6}, "spin_on_the_added_Mn_where_the_state_has_unpaired_electrons": {"mean": 2.9, "standard_deviation": 0.05, "sites": 6}, "bonds_of_the_added_Mn": {"O": {"mean_number": 5.3, "mean_length_angstrom": 1.89}}, "formation_energy_in_r2scan_ev": {"mean": -0.2, "standard_deviation": 0.3, "sites": 6}}, {"charge": "−1", "sites_by_where_its_carriers_lie": {"on or beside the defect": 6}, "sites_where_it_is_the_lowest_of_the_charges_tried_somewhere_in_the_gap": 5, "sites_where_the_lowest_charge_is_unknown_as_one_has_no_energy": 1, "sites_by_unpaired_electrons": {"4": 6}, "sites_by_element_with_most_spin": {"Mn": 6}, "spin_on_the_added_Mn_where_the_state_has_unpaired_electrons": {"mean": 3.74, "standard_deviation": 0.03, "sites": 6}, "bonds_of_the_added_Mn": {"O": {"mean_number": 5.3, "mean_length_angstrom": 2.01}}, "formation_energy_in_r2scan_ev": {"mean": 0.91, "standard_deviation": 0.15, "sites": 6}}, {"charge": "−2", "sites_by_where_its_carriers_lie": {"on or beside the defect": 6}, "sites_where_it_is_the_lowest_of_the_charges_tried_somewhere_in_the_gap": 0, "sites_where_the_lowest_charge_is_unknown_as_one_has_no_energy": 1, "sites_by_unpaired_electrons": {"5": 6}, "sites_by_element_with_most_spin": {"Mn": 6}, "spin_on_the_added_Mn_where_the_state_has_unpaired_electrons": {"mean": 4.6, "standard_deviation": 0.02, "sites": 6}, "bonds_of_the_added_Mn": {"O": {"mean_number": 5.0, "mean_length_angstrom": 2.12}}, "formation_energy_in_r2scan_ev": {"mean": 3.41, "standard_deviation": 0.21, "sites": 4}}], "film": {"cells": 6, "atoms_in_a_cell": {"O": 63, "Sn": 21, "Zn": 21}, "atoms_of_all_its_cells_by_number_of_bonds_in_r2scan": {"O": {"2": 3, "3": 251, "4": 124}, "Sn": {"4": 1, "5": 35, "6": 90}, "Zn": {"3": 5, "4": 87, "5": 31, "6": 3}}, "density_in_r2scan_rvv10_g_per_cm3": 6.31, "static_dielectric_constant_in_r2scan": 15.21, "electronic_dielectric_constant_in_r2scan": 4.31, "gap_in_hse06_ev": 2.5, "gap_in_r2scan_ev": 1.29, "cells_found_to_trap_one_hole_stably_with_nothing_added_in_hse06": "6 of 6", "level_of_that_hole_above_valence_edge_in_hse06_ev": {"mean": 0.72, "standard_deviation": 0.16, "sites": 6}, "cells_found_to_trap_one_electron_stably_with_nothing_added_in_hse06": "0 of 6"}, "run_times": ["a batch of r²SCAN relaxations in our DFT code, 97 runs (105 atoms): 14 to 1,095 s each on 16 vCPUs (AMD EPYC, Intel Xeon).", "a batch of r²SCAN single points in our DFT code, 6 runs (105 atoms): 11 to 14 s each on 16 vCPUs (AMD EPYC).", "a batch of HSE06 relaxations in our DFT code, 45 runs (105 atoms): 73 to 2,994 s each on 16 vCPUs (AMD EPYC).", "a batch of HSE06 single points in our DFT code, 12 runs (105 atoms): 33 to 1,444 s each on 16 vCPUs (AMD EPYC, Intel Xeon).", "a further HSE06 relaxation in our DFT code, 4 runs (105 atoms): 350 to 553 s each on 16 vCPUs (Intel Xeon).", "a further r²SCAN relaxation in our DFT code, 2 runs (105 atoms): 40 to 168 s each on 16 vCPUs (Intel Xeon)."]}